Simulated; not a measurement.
{"film": "RuAl", "face": "RuAl(100)", "precursor": "RuCp2", "co_reactants": ["Al(CH3CH(CH2)CH3)3"], "abbreviations": {"CH3CH(CH2)CH3": "isobutyl, C4H9", "CpH": "cyclopentadiene, C5H6", "Cp": "cyclopentadienyl, C5H5"}, "about": "A calculated cycle of thermal atomic layer deposition (ALD), in growth on one face of the film itself, so it says nothing of nucleation on another material. Its values are calculated, and use a measurement only where they say so. The precursor and the process may never have been tried, and volatility wasn't calculated. * marks an adsorbed species, (g) a gas and (s) a solid. Formulas show which atoms are joined, and no multiple bonds.", "caveat": "In rev-vdW-DF2's tests of this slab with Cl, CO and an adatom, a finer k-mesh than the energies' moved an energy of adsorption by up to 0.02 eV (0.9%), a wider cell (where the site was the same) by 0.02 eV (0.9%), and more held layers by 0.02 eV (1.2%), where the percentages are of those energies' mean size.", "series": ["Thermal ALD on RuAl(100) with Al(CH3CH(CH2)CH3)3, in which the metal's precursor changes", "Thermal ALD on RuAl(100) from RuCp2, in which the co-reactant changes", "Thermal ALD from RuCp2 and Al(CH3CH(CH2)CH3)3, in which the film or its face changes"], "conditions": "RuCp2 at 10 Pa for 2 s, then Al(CH3CH(CH2)CH3)3 at 100 Pa for 10 s, each followed by 5 s in vacuum.", "method": {"slab": "The slab was cut from the crystal at rev-vdW-DF2's lattice (a = 2.993 Å), and is 8.8 Å thick, with its lowest 57% of atoms held and Al outermost. In rev-vdW-DF2 it had the lowest surface energy of 8 endings of 5 low-index faces that aren't polar, each in its smallest cell, at chemical potentials midway between those of the film's equilibria with its two neighbouring solids.", "dft": "Plane-wave PAW DFT in our DFT code. Each adsorbed fragment and each step was calculated alone on a slab about 11 to 14 Å wide. Learned potentials proposed poses and paths, and rev-vdW-DF2 gave the structures and the adsorbates' harmonic vibrations. r²SCAN+rVV10, optB88-vdW and RPBE are single points on those. optB88-vdW is close kin to rev-vdW-DF2, so their agreement shows little. RPBE has no dispersion, and can leave a molecule unbound on those structures, which acts as a false barrier to its landing, so its kinetics means little for bulky precursors.", "network": "The steps were listed by rule: the loss of each ligand, the scissions of small fragments, chosen transfers of H and of ligands, and the ways to volatile products. A step outside that list may be faster. A metal complex or silane that any of our cycles doses is taken only in the pose in which it lands, even where a step makes it on the face. Some have a form that is lower by 0.2 to about 2 eV, so such a step can be far too slow. A larger ligand breaks down only by the one or two routes that a rough search with the learned potential PET-MAD found easiest, and takes H in one order. That choice matters: for one Ru precursor, adding other cycles' carbon fragments cut the growth 7 to 600 times, and the precursor's own deposition thousands of times. The co-reactant by itself runs on all this cycle's steps, which depend on the precursor's ligands, so its own deposit, and whether growth counts as self-limited, can differ greatly between cycles on one face.", "rates": "Harmonic transition-state theory, on the adsorbates' own modes less a saddle's lowest, with those under 50 cm⁻¹ raised to that, and ideal gases with their full entropy. There's no tunnelling, and equivalent paths count once. Diffusion and a molecule's landing in its adsorbed state are assumed to have no barrier. An atom joins or leaves a solid, with no barrier, as a bare adatom. On a flat face a lone one usually lies well above the solid, so the last ligand may leave more easily at a real step or island. A metal atom can also do so with one of the face's O, as at a kink, and in a further run with one halogen. Either can give etching, which may or may not be real. Where DFT's layers of a compound film's own elements, or of Al or Zn, gather into islands, atoms also pass straight between those and the solids, which can speed etching as well as growth, though a step's values are a lone adatom's. Other atoms first have to leave theirs.", "simulation": "Our own mean-field rate equations, with 15 sites a nm² and nothing fitted to measurements, ran from the clean face for up to 100 cycles. Residues can go on building up for thousands, so even a growth that isn't marked as still changing may later fall, or stop. By-products never return, one with a metal, Si or B but no C or H leaves no faster than its vapour pressure in that functional allows (where it isn't also a reactant, and the calculated solids and 100 Pa of O2 can make it up; RPBE's is often many powers of ten above the others', and can give false etching), and the face keeps its structure. In a cycle, residues stay on top and block the face, and a solid that their chemical potentials favour is only noted. The precursor was also run by itself, on the steps that all its cycles on this face share, and once more with its metal's carbides, nitrides, oxides and phosphides free to grow and one atomic layer of the film within reach. Any carbon of its own can also become graphite, with no barrier, in a third such run, and in no other. In those three its own O, and its N except on a nitride, are crowded as its other fragments are. No other solid has a surface of its own, so the model can miss the growth of an oxide that ends a real window. The cycles ended sooner only where they repeated exactly, or were very slow to integrate. Any others are marked as still changing if their deposit varied by over 5% plus 0.005 atoms a nm² in the last 30, unless they swing. A swing's mean can depend on the time steps. The metal and each calculated compound of the film's two elements can grow, with no barrier to nucleation or to mixing, though a bare metal atom reaches a compound only through its pure solid, and one atomic layer of the earlier film can react in each cycle, or in the whole of a reactant's run by itself. Many windows rest on that depth. Bare foreign adatoms that are under 1e-20 a site name no solid, unless the face also holds islands of them, or bare carbon chains.", "crowding": "A fragment's binding weakens as in DFT's layers of it, or of one with the same two or more atoms other than H, and steeply beyond the densest, which a small cell can make too sharp for a large ligand. Any other, and NH3, is raised by the layer's spreading pressure times its van der Waals footprint, and if it's volatile by at most its binding. Any attraction in DFT's layers is left out, unless single atoms gather into islands. A gas with a calculated vapour pressure counts as volatile above 1e-4 Pa, a sharp switch that can itself start or stop the growth. Only this cycle's own layers lend their curves, so another cycle on this face may crowd the same fragment differently. A molecule that may lie on top of the layer takes almost no room, so one that evaporates slowly can pile up past a layer. A metal complex's saddle is raised as its reactants are, and any other by the mean of its two sides. There are no hydrogen bonds between unlike species, so NH3 and H2O are hindered too much. In 5678 of our rev-vdW-DF2 calculations of a fragment or a saddle in a layer of another, made after this rule was chosen, the mean rise was 0.52 eV, and 0.80 eV by this rule, whose mean error was 0.50 eV (77% of the rises' mean size). 40% of those layers were of O, CO, Cl or F, and 75% on pure metals. A full layer can jam, since a step's products need their whole size in it, which can give a false lack of growth. Growth can be very sensitive to those sizes: making one residue 7% smaller cut one cycle's a hundredfold, and giving fragments that differ only in H their own sizes, in place of one, moved some onsets by over 200 K, in several functionals alike. The model also assumes that H crowds only H, that bare metal atoms crowd only each other, that a co-reactant's own O, N, halogen, Si, B, Al or Zn species crowd only each other (but for O beside a halide or oxide precursor), and that all the rest crowd each other. In DFT's layers those groups do crowd each other. The assumption stands in for a real layer's defects and for reactions on top of it, so the groups' amounts can add up to more than a real face holds. One further run has a single group. Where a layer was calculated in two cells, and its lone fragment binds more strongly in the wider one than in the narrower, that gain is left out, as is any smaller repulsion."}, "checks_against_measurements": ["This model missed our pass mark against published processes (70% of each outcome right, and temperatures within 50 K, better than guessing their median and 75% in order). So did an earlier version, whose cases guided its changes. It ran at its own doses, on flat faces, and is fitted to no case, but wasn't built blind to any. Growth counted, self-limited or not, at any temperature that the paper tried, unless one foreign solid stayed favoured. The figures are rev-vdW-DF2's. Its new cases are too few for a pass. Of 6 processes that grew the metal, it grew it in 3, but all of those are just old cases with one more dose. In 6 that grew an oxide or a nitride, it grew no metal, but nothing else either. For 7 precursors, its temperatures of decomposition were a mean 219 K from the published ones (42% of the absolute temperature; +162 K with its sign), or 120 K (23%; +40 K) if their carbon can become graphite, against 85 K for guessing their median. Many of the published ones are only upper bounds, and one is disputed. On the old cases, which are no test of the changes, it grew the metal in 19 of the 24 that did (RPBE in 4, and rev-vdW-DF2 in 2 if every adsorbate crowds every other), and wrongly in 3 of the 11 that didn't. It was off by 78 K (16%; +58 K) in 18 lowest reported temperatures of growth, against 47 K for guessing, and by 267 K (50%; +255 K) in 8 of decomposition, or 126 K (24%; +37 K) with graphite, against 86 K. Temperatures outside 50 to 650 °C count as those ends, and without graphite 9 of the 15 precursors didn't decompose below 650 °C. Most of the processes that grew the metal burn the ligands of Ru, Rh or Ir, and none confirms the model's growth from a chloride, or of a silicide or an aluminide.", "Against the tabulated enthalpies of 26 whole reactions of 12 precursors (halides, carbonyls and RuO₄), for each molecule of precursor, the mean absolute error was 1.57 eV (47% of the mean size) in rev-vdW-DF2, 1.59 (47%) in r²SCAN+rVV10, 1.94 (57%) in optB88-vdW and 1.76 (52%) in RPBE. Every one was too far uphill in every method, so the methods' spread doesn't show this error. VASP repeated three of them in all but RPBE, and was a further 0.05 to 0.36 eV uphill (2% to 13% of the error). In rev-vdW-DF2, 93 differences between them of over 0.3 eV (5.1 on average) were 15% off, and 95% had the right sign. So rev-vdW-DF2 missed our pass mark (0.5 eV and 15%). For 3 that burn two precursors' ligands, the mean absolute error was 5.53 eV (8.9% of the mean size) in rev-vdW-DF2, 4.46 (7.1%) in r²SCAN+rVV10, 5.67 (9.1%) in optB88-vdW and 4.88 (7.8%) in RPBE. So rev-vdW-DF2 missed our pass mark (the same).", "Against 15 barriers of small molecules on Ru, Rh, Ir and NiAl, derived from measurements (three are those of functionals that match molecular beams, one of them RPBE), the mean absolute error was 0.41 eV (46% of the mean size) in rev-vdW-DF2, 0.50 (55%) in r²SCAN+rVV10, 0.35 (39%) in optB88-vdW and 0.16 (18%) in RPBE. On average rev-vdW-DF2 put the 7 from the gas 0.56 eV (77%) too low, the 5 splittings on the surface 0.29 eV (31%) too low and the 3 recombinations 0.28 eV (22%) too high. In rev-vdW-DF2, 29 differences between them of over 0.2 eV (0.87 on average) were 58% off, and 86% had the right sign. So rev-vdW-DF2 missed our pass mark (0.2 eV and 25%, with differences under 50% off and 85% right in sign). RPBE met it. Trends between faces are barely tested. No measured case had a halogen, a precursor or a large ligand, or was on Mo or a silicide.", "Against 9 binding energies of H, O and small molecules on Ru, Rh and Ir, derived from measurements, the mean absolute error was 0.33 eV (29% of the mean size) in rev-vdW-DF2, 0.49 (43%) in r²SCAN+rVV10, 0.33 (29%) in optB88-vdW and 0.29 (25%) in RPBE. In rev-vdW-DF2, all of them were too strong. RPBE's error is mostly that of NH₃ and two alkanes, which it binds too weakly or not at all. In rev-vdW-DF2, 7 differences between them of over 0.2 eV (0.61 on average) were 25% off, and 100% had the right sign. So rev-vdW-DF2 missed our pass mark (0.2 eV and 25%, with differences under 50% off and 85% right in sign). Trends between faces are barely tested. No measured case had a halogen, a precursor or a large ligand, or was on Mo or a compound."], "this_network": {"fragments": 61, "steps": {"with a saddle": 78, "with no saddle on their lowest proposed path": 2, "with an estimated top": 1}, "layers": 11}, "how_steps_are_given": "Each functional's list is the reaction energy and the barrier (electronic, in eV), and log10 of the rate constant per second at 200, 300 and 400 °C. All are for the bare face, and count from reactants that lie apart, so crowding changes them. A rate is the constant times each reactant's coverage, and a landing's is for one site at its dose's pressure. The bonds and the prefactor are rev-vdW-DF2's, and the prefactor goes with the electronic barrier at 300 °C. The lists of fastest steps rank only scissions, chosen transfers and desorption, and not additions or most other reverse steps, which may be faster.", "cycle": {"simulation": "rev-vdW-DF2's at 400 °C", "outcome": "the cycles deposit an excess of the co-reactant's metal; the co-reactant by itself, from the clean face, goes on depositing its own metal", "route": "A closed route for one unit of film, which doesn't run at any useful rate. It's pieced together from the commonest steps in any of that simulation's cycles, with a preference for taking up a co-reactant and for ordinary by-products.", "net": {"reaction": "Al(CH3CH(CH2)CH3)3(g) + RuCp2(g) → RuAl(s) + 2 CpH(g) + 3 CH3C(CH2)CH3(g) + 1/2 H2(g)", "electronic energy, and free energy at 200, 300 and 400 °C with each gas at 1 bar, in eV": {"rev-vdW-DF2": [0.87, -2.17, -2.74, -3.31], "r²SCAN+rVV10": [1.13, -1.92, -2.49, -3.06], "optB88-vdW": [0.92, -2.13, -2.7, -3.26], "RPBE": [0.14, -2.91, -3.48, -4.04]}, "agreement": "The functionals agree on the sign at 300 °C, where they differ by up to 0.99 eV, or 35% of its mean size.", "by_other_methods": {"about": "Enthalpy at 298 K, partly from measurement. The gases and the solid's free atoms are in each method, in Gaussians, with rev-vdW-DF2's vibrations. The atoms condense by their elements' measured enthalpies of sublimation (CRC Handbook, 2000), and a compound forms from its elements in rev-vdW-DF2. It has no spin–orbit coupling, whose lowering of a heavy atom would put deposition further downhill. No rate or simulation uses it. Against the tabulated enthalpies of 12 reductions of gaseous halides and oxides by H₂, the mean absolute error was 0.46 eV (20% of the mean size) in ωB97M-V, 0.55 (23%) in ωB97M(2) and 0.35 (15%) in CCSD(T). So ωB97M-V missed our pass mark (0.5 eV and 15%). On the 26 reactions by which the slabs' methods were checked, the mean absolute error was 0.72 eV (21% of the mean size) in ωB97M-V, 0.85 (25%) in ωB97M(2) and 0.32 (9.4%) in CCSD(T). On the 3 that burn ligands, the mean absolute error was 1.68 eV (2.7% of the mean size) in ωB97M-V, 1.68 (2.7%) in ωB97M(2) and 0.32 (2.1%) in CCSD(T) (on the 1 that gave a value). No scored case had Rh or Ir.", "enthalpy_at_25_°C_eV": {"CCSD(T)": 1.13, "ωB97M-V": 0.96, "ωB97M(2)": 1.67}}}, "doses": [{"dose": "RuCp2", "sum": "1/5 RuAl6(s) + RuCp2(g) → 6/5 RuAl(s) + CpH(g) + cyclo[CCCHCHCH]* + 1/2 H2(g)", "steps": [{"step": "RuCp2(g) → RuCp2*", "rev-vdW-DF2": [-0.54, 0.0, 3.7, 3.7, 3.6], "r²SCAN+rVV10": [-0.59, 0.0, 3.7, 3.7, 3.6], "optB88-vdW": [-0.62, 0.0, 3.7, 3.7, 3.6], "RPBE": [0.17, 0.17, -1.6, -1.0, -0.6]}, {"step": "RuCp2* → Ru(cyclo[CCHCHCHCH])(Cp)* + H*", "rev-vdW-DF2": [-1.51, 0.97, 3.4, 4.9, 6.0], "r²SCAN+rVV10": [-1.16, 1.03, 2.7, 4.4, 5.6], "optB88-vdW": [-1.61, 0.99, 3.2, 4.8, 5.9], "RPBE": [-0.8, 1.3, -0.1, 2.0, 3.6], "bonds_at_the_saddle": "C–H 1.74 Å", "log10_prefactor": 13.4}, {"step": "Ru(cyclo[CCHCHCHCH])(Cp)* → Ru(Cp)* + cyclo[CCHCHCHCH]*", "rev-vdW-DF2": [0.02, 0.68, 6.0, 7.3, 8.1], "r²SCAN+rVV10": [0.15, 0.73, 5.5, 6.8, 7.7], "optB88-vdW": [-0.06, 0.63, 6.6, 7.7, 8.5], "RPBE": [-0.24, 0.59, 7.0, 8.1, 8.8], "bonds_at_the_saddle": "Ru–C 3.15 Å", "log10_prefactor": 13.2}, {"step": "Ru(Cp)* → Ru* + (Cp)*", "note": "Its lowest proposed path only rose, with no saddle, so the barrier is a lower bound for that path.", "rev-vdW-DF2": [-2.0, 0.8, 2.7], "r²SCAN+rVV10": [1.77, 1.77, -5.0, -1.7, 0.6], "optB88-vdW": [1.34, 1.34, -0.5, 1.8, 3.5], "RPBE": [1.42, 1.42, -1.9, 0.7, 2.5], "log10_prefactor": 13.9}, {"step": "cyclo[CCHCHCHCH]* → cyclo[CCCHCHCH]* + H*", "rev-vdW-DF2": [-0.01, 1.63, -3.2, -0.4, 1.6], "r²SCAN+rVV10": [0.02, 1.61, -2.9, -0.2, 1.7], "optB88-vdW": [-0.06, 1.69, -3.8, -0.9, 1.1], "RPBE": [0.09, 1.88, -5.8, -2.6, -0.3], "bonds_at_the_saddle": "C–H 1.83 Å", "log10_prefactor": 13.9}, {"step": "(Cp)* + H* → CpH*", "rev-vdW-DF2": [-0.05, 0.77, 3.9, 5.2, 6.2], "r²SCAN+rVV10": [-0.12, 0.79, 3.7, 5.1, 6.1], "optB88-vdW": [-0.01, 0.77, 3.8, 5.2, 6.2], "RPBE": [0.07, 0.85, 3.0, 4.5, 5.6], "bonds_at_the_saddle": "C–H 1.69 Å", "log10_prefactor": 12.0}, {"step": "CpH* → CpH(g)", "rev-vdW-DF2": [1.52, 1.52, 2.3, 5.0, 6.9], "r²SCAN+rVV10": [1.43, 1.43, 3.2, 5.8, 7.5], "optB88-vdW": [1.57, 1.57, 1.6, 4.5, 6.5], "RPBE": [0.61, 0.61, 11.9, 13.0, 13.1], "log10_prefactor": 18.3}, {"step": "1/5 RuAl6(s) → 1/5 RuAl(s) + Al*", "reaction_energy_eV": {"rev-vdW-DF2": 0.96, "r²SCAN+rVV10": 1.25, "optB88-vdW": 0.89, "RPBE": 0.92}}, {"step": "2 H* → H2*", "times": "1/2", "rev-vdW-DF2": [0.34, 1.19, 0.7, 2.8, 4.3], "r²SCAN+rVV10": [0.15, 1.0, 2.8, 4.5, 5.8], "optB88-vdW": [0.44, 1.35, -1.0, 1.4, 3.2], "RPBE": [0.33, 1.31, -0.6, 1.8, 3.5], "bonds_at_the_saddle": "H–H 1.11 Å", "log10_prefactor": 13.3}, {"step": "H2* → H2(g)", "times": "1/2", "rev-vdW-DF2": [0.05, 0.05, 11.7, 11.7, 11.6], "r²SCAN+rVV10": [0.04, 0.04, 11.8, 11.7, 11.6], "optB88-vdW": [0.06, 0.06, 11.6, 11.6, 11.5], "RPBE": [-0.01, 0.0, 12.3, 12.1, 12.0], "log10_prefactor": 12.1}, {"step": "Ru* → Ru(s)", "reaction_energy_eV": {"rev-vdW-DF2": -1.54, "r²SCAN+rVV10": -1.83, "optB88-vdW": -1.37, "RPBE": -1.11}}, {"step": "Ru(s) + Al* → RuAl(s)", "reaction_energy_eV": {"rev-vdW-DF2": -2.03, "r²SCAN+rVV10": -2.45, "optB88-vdW": -1.98, "RPBE": -2.0}}]}, {"dose": "Al(CH3CH(CH2)CH3)3", "sum": "1/5 RuAl(s) + Al(CH3CH(CH2)CH3)3(g) + cyclo[CCCHCHCH]* → 1/5 RuAl6(s) + CpH(g) + 3 CH3C(CH2)CH3(g)", "steps": [{"step": "Al(CH3CH(CH2)CH3)3(g) → Al(CH3CH(CH2)CH3)3*", "rev-vdW-DF2": [-1.69, 0.0, 4.8, 4.7, 4.7], "r²SCAN+rVV10": [-1.83, 0.0, 4.8, 4.7, 4.7], "optB88-vdW": [-1.78, 0.0, 4.8, 4.7, 4.7], "RPBE": [0.21, 0.21, -4.2, -3.7, -3.3]}, {"step": "Al(CH3CH(CH2)CH3)3* → Al(CH3CH(CH2)CH3)2* + CH3CH(CH2)CH3*", "rev-vdW-DF2": [0.1, 0.71, 5.9, 7.3, 8.2], "r²SCAN+rVV10": [0.26, 1.01, 2.8, 4.7, 6.0], "optB88-vdW": [0.06, 0.62, 6.9, 8.1, 8.9], "RPBE": [-0.19, 0.34, 9.9, 10.5, 11.0], "bonds_at_the_saddle": "Al–C 3.27 Å", "log10_prefactor": 13.5}, {"step": "Al(CH3CH(CH2)CH3)2* → Al(CH3CH(CH2)CH3)* + CH3CH(CH2)CH3*", "rev-vdW-DF2": [0.31, 0.6, 6.8, 7.9, 8.7], "r²SCAN+rVV10": [0.58, 0.89, 3.7, 5.4, 6.5], "optB88-vdW": [0.34, 0.56, 7.3, 8.3, 9.0], "RPBE": [0.12, 0.57, 7.2, 8.2, 8.9], "bonds_at_the_saddle": "Al–C 3.29 Å", "log10_prefactor": 13.2}, {"step": "Al(CH3CH(CH2)CH3)* → Al* + CH3CH(CH2)CH3*", "rev-vdW-DF2": [-0.26, 0.13, 11.2, 11.4, 11.6], "r²SCAN+rVV10": [-0.08, 0.36, 8.8, 9.4, 9.8], "optB88-vdW": [-0.33, 0.05, 12.0, 12.1, 12.1], "RPBE": [-0.33, 0.23, 10.1, 10.5, 10.8], "bonds_at_the_saddle": "Al–C 3.20 Å", "log10_prefactor": 12.6}, {"step": "CH3CH(CH2)CH3* → CH3C(CH2)CH3* + H*", "times": "3", "rev-vdW-DF2": [0.45, 0.93, 4.1, 5.7, 6.8], "r²SCAN+rVV10": [0.73, 1.0, 3.4, 5.1, 6.3], "optB88-vdW": [0.37, 0.91, 4.3, 5.8, 6.9], "RPBE": [0.59, 0.98, 3.5, 5.2, 6.4], "bonds_at_the_saddle": "C–H 2.07 Å", "log10_prefactor": 13.8}, {"step": "cyclo[CCCHCHCH]* + H* → cyclo[CCHCHCHCH]*", "rev-vdW-DF2": [0.01, 1.64, -3.9, -0.9, 1.2], "r²SCAN+rVV10": [-0.02, 1.59, -3.4, -0.5, 1.6], "optB88-vdW": [0.06, 1.75, -5.1, -1.9, 0.4], "RPBE": [-0.09, 1.79, -5.5, -2.2, 0.1], "bonds_at_the_saddle": "C–H 1.83 Å", "log10_prefactor": 13.5}, {"step": "cyclo[CCHCHCHCH]* + H* → (Cp)*", "rev-vdW-DF2": [-0.4, 1.23, -0.2, 2.1, 3.7], "r²SCAN+rVV10": [-0.59, 1.09, 1.4, 3.4, 4.8], "optB88-vdW": [-0.32, 1.34, -1.3, 1.2, 2.9], "RPBE": [-0.44, 1.18, 0.4, 2.6, 4.1], "bonds_at_the_saddle": "C–H 1.29 Å", "log10_prefactor": 13.0}, {"step": "(Cp)* + H* → CpH*", "values": "as above"}, {"step": "CpH* → CpH(g)", "values": "as above"}, {"step": "CH3C(CH2)CH3* → CH3C(CH2)CH3(g)", "times": "3", "rev-vdW-DF2": [0.82, 0.82, 8.7, 10.2, 11.2], "r²SCAN+rVV10": [0.66, 0.66, 10.5, 11.6, 12.4], "optB88-vdW": [0.92, 0.92, 7.6, 9.3, 10.5], "RPBE": [0.01, 0.01, 13.0, 13.1, 13.1], "log10_prefactor": 17.4}, {"step": "4/9 RuAl(s) + Al* → 1/9 Ru4Al13(s)", "times": "9/20", "reaction_energy_eV": {"rev-vdW-DF2": -1.17, "optB88-vdW": -1.11, "RPBE": -1.12}}, {"step": "1/11 Ru4Al13(s) + Al* → 4/11 RuAl6(s)", "times": "11/20", "reaction_energy_eV": {"rev-vdW-DF2": -0.8, "r²SCAN+rVV10": -1.06, "optB88-vdW": -0.71, "RPBE": -0.76}}]}]}, "competing_reactions": {"fastest_steps_of_each_reactant_and_ligand": {"RuCp2*": [{"step": "RuCp2* → RuCp2(g)", "rev-vdW-DF2": [0.54, 0.54, 10.8, 11.6, 12.1], "r²SCAN+rVV10": [0.59, 0.59, 10.2, 11.1, 11.7], "optB88-vdW": [0.62, 0.62, 9.9, 10.8, 11.5], "RPBE": [-0.17, 0.0, 13.0, 13.1, 13.1], "log10_prefactor": 16.3}, {"step": "RuCp2* → Ru(cyclo[CCHCHCHCH])(Cp)* + H*", "values": "as above"}, {"step": "RuCp2* → Ru(Cp)* + (Cp)*", "rev-vdW-DF2": [-1.9, 1.72, -4.8, -1.9, 0.1], "r²SCAN+rVV10": [-1.6, 1.97, -7.5, -4.1, -1.8], "optB88-vdW": [-1.99, 1.66, -4.1, -1.4, 0.6], "RPBE": [2.08, -8.6, -5.1, -2.5], "bonds_at_the_saddle": "Ru–C 2.24 Å", "log10_prefactor": 13.2}], "Al(CH3CH(CH2)CH3)3*": [{"step": "Al(CH3CH(CH2)CH3)3* → Al(CH3CH(CH2)CH3)2* + CH3CH(CH2)CH3*", "values": "as above"}, {"step": "Al(CH3CH(CH2)CH3)3* → Al(CH3CH(CH2)CH3)3(g)", "rev-vdW-DF2": [1.69, 1.69, 1.8, 4.8, 6.9], "r²SCAN+rVV10": [1.83, 1.83, 0.3, 3.6, 5.9], "optB88-vdW": [1.78, 1.78, 0.9, 4.1, 6.3], "RPBE": [-0.21, 0.0, 13.0, 13.1, 13.1], "log10_prefactor": 19.7}], "(Cp)*": [{"step": "(Cp)* → cyclo[CCHCHCHCH]* + H*", "rev-vdW-DF2": [0.4, 1.64, -3.7, -0.9, 1.0], "r²SCAN+rVV10": [0.59, 1.67, -4.1, -1.3, 0.7], "optB88-vdW": [0.32, 1.67, -4.0, -1.2, 0.8], "RPBE": [0.44, 1.62, -3.6, -0.8, 1.1], "bonds_at_the_saddle": "C–H 1.29 Å", "log10_prefactor": 13.4}], "CH3CH(CH2)CH3*": [{"step": "CH3CH(CH2)CH3* → CH3C(CH2)CH3* + H*", "values": "as above"}]}, "the_precursor_alone": {"about": "One dose and purge of the precursor on the clean face at 400 °C, in rev-vdW-DF2's simulation.", "gases_given_off_less_taken_up_per_nm2": {"RuCp2(g)": -0.1, "H2(g)": 0.097, "CpH(g)": 0.073}, "left_on_each_nm2": {"cyclo[CCCHCHCH]*": 0.13}, "one_of_its_routes": "RuCp2(g) → Ru(s) + CpH(g) + cyclo[CCCHCHCH]* + 1/2 H2(g)", "steps": [{"step": "RuCp2(g) → RuCp2*", "values": "as above"}, {"step": "RuCp2* → Ru(cyclo[CCHCHCHCH])(Cp)* + H*", "values": "as above"}, {"step": "Ru(cyclo[CCHCHCHCH])(Cp)* → Ru(Cp)* + cyclo[CCHCHCHCH]*", "values": "as above"}, {"step": "Ru(Cp)* → Ru* + (Cp)*", "values": "as above"}, {"step": "cyclo[CCHCHCHCH]* → cyclo[CCCHCHCH]* + H*", "values": "as above"}, {"step": "(Cp)* + H* → CpH*", "values": "as above"}, {"step": "CpH* → CpH(g)", "values": "as above"}, {"step": "2 H* → H2*", "times": "1/2", "values": "as above"}, {"step": "H2* → H2(g)", "times": "1/2", "values": "as above"}, {"step": "Ru* → Ru(s)", "values": "as above"}]}, "by_thermodynamics": {"about": "Each reactant's most favourable overall reaction by itself or with the film, whatever its rate, among the calculated solids and this network's gases, by rev-vdW-DF2's free energy at 300 °C.", "RuCp2": {"reaction": "RuCp2(g) → Ru(s) + 15/2 C(s) + 5/2 CH4(g)", "electronic energy, and free energy at 200, 300 and 400 °C with each gas at 1 bar, in eV": {"rev-vdW-DF2": [-4.56, -5.42, -5.58, -5.74], "r²SCAN+rVV10": [-4.64, -5.5, -5.66, -5.82], "optB88-vdW": [-4.73, -5.59, -5.76, -5.91], "RPBE": [-3.37, -4.23, -4.39, -4.54]}, "agreement": "The functionals agree on the sign at 300 °C, where they differ by up to 1.37 eV, or 26% of its mean size."}, "Al(CH3CH(CH2)CH3)3": {"reaction": "2 RuAl(s) + Al(CH3CH(CH2)CH3)3(g) → Ru2Al3(s) + 21/4 C(s) + 27/4 CH4(g)", "electronic energy, and free energy at 200, 300 and 400 °C with each gas at 1 bar, in eV": {"rev-vdW-DF2": [-3.47, -7.3, -8.0, -8.69], "r²SCAN+rVV10": [-3.66, -7.48, -8.19, -8.87], "optB88-vdW": [-3.37, -7.19, -7.9, -8.58], "RPBE": [-3.77, -7.59, -8.3, -8.98]}, "agreement": "The functionals agree on the sign at 300 °C, where they differ by up to 0.40 eV, or 5% of its mean size."}}, "decomposition_in_the_gas": {"method": "Single points in Gaussian bases in our DFT code, on PBE0-D3(BJ) structures, for the single steps that a search with the learned potential OrbMol-v2 found likeliest. Saddles have transition-state theory's rates, and bonds that break without one a ceiling, from rejoining at every collision. The rates are for 10 Pa of the vapour in 100 Pa of N2, and are forward ones alone, so less is lost where the products rejoin. Surfaces, chains and routes of several steps aren't counted, and can be far faster. Against 5 measured rates of silanes' and aluminium alkyls' eliminations at high pressure, the rates were off by a mean factor of 18.1 in ωB97M-V, 19.8 in PBE0-D3(BJ) and 86.0 in r²SCAN-D4. As free-energy barriers, in ωB97M-V, 8 differences between them of over 0.2 eV (0.68 on average) were 29% off, and 100% had the right sign. So ωB97M-V missed our pass mark (tenfold, with differences under 50% off and 85% right in sign). No transition metal's rate was checked, nor the slowing at low pressure. These rates aren't in the simulation.", "RuCp2": {"fastest_at_400_°C": "RuCp2 → Ru(cyclo[CCHCHCHCH])Cp + H", "log10 of a ceiling on the calculated channels' forward rate per second at 200, 300 and 400 °C": {"ωB97M-V": [-35.8, -26.4, -19.7], "PBE0-D3(BJ)": [-33.4, -24.4, -18.0], "r²SCAN-D4": [-32.1, -23.3, -17.1], "ωB97M(2)": [-35.1, -25.8, -19.2], "CCSD(T)": [-34.8, -25.5, -19.0]}}, "Al(CH3CH(CH2)CH3)3": {"fastest_at_400_°C": "Al(CH3CH(CH2)CH3)3 → AlH(CH3CH(CH2)CH3)2 + CH3C(CH2)CH3", "doubts": ["Some of these results are doubtful; see the notes after them."], "log10 of the calculated channels' forward rate per second at 200, 300 and 400 °C": {"ωB97M-V": [1.4, 3.6, 5.1], "PBE0-D3(BJ)": [2.2, 4.3, 5.7], "r²SCAN-D4": [3.6, 5.4, 6.4], "ωB97M(2)": [1.1, 3.3, 4.9], "CCSD(T)": [1.1, 3.3, 4.9]}, "notes_on_the_results": {"doubts": ["This molecule is one of the check's. At 140 °C and high pressure, ωB97M-V's rate for single molecules is 280 times too fast."]}}}}, "simulated_growth": {"about": "Simulated every 25 °C. Growth is the metal's atoms a nm² in the last cycle, and counts from 0.15. It's unlimited, as in chemical vapour deposition, if it's over 30 or if a dose of the precursor by itself still deposits over a quarter as much after 200 to 1,900 s of it, on the shared steps, which lack any traps or routes that this cycle's add. That deposit may then still be changing, by tenfold or more. What one reactant deposits otherwise is named at about that share, and etching is a net loss of the metal. Such rates assume an endless supply of gas. Self-limited growth needn't be saturated, since the cycle may clear the residues that stop a reactant by itself. A window is where growth is self-limited, the metal's share of the deposit is within 9 at.% of the film's, the precursor doesn't go on depositing with its residues, and no foreign solid is named. One is named only if it's favoured at the end of every dose (in unlimited growth, of the precursor's), among the elements and the incomplete set of compounds, nearly all binary, that were calculated. The face also has to hold over one atom a nm² of each of its foreign elements, even if only in whole ligands, so a solid may be favoured within a window too. Of several, the one that gains most for each of its atoms is named, though another may be more stable. All four functionals put every checked deposition from a halide, a carbonyl or RuO4 too far uphill, by about half of its enthalpy's mean size, so a lack of growth, or etching, may be false even where they agree.", "doubt": "The precursor's carbon has no sink in the model's main runs, so any that stays shuts the face, and limits the growth by assumption. A lack of deposition by the precursor alone, or a window's upper end, is therefore no sign that it's stable. In the other limit, if its carbon can also become graphite with no barrier, which may be too easy, the precursor alone first goes on depositing at 525 °C in rev-vdW-DF2. Only bare C atoms and chains become graphite, so any other fragments can jam the face, and delay that by over 100 K.", "rev-vdW-DF2": {"outcomes": {"50 °C": "no growth of RuAl, with solid AlH3 (which is unstable to its elements at 300 °C, and so stands for an impure film) favoured; the co-reactant by itself, from the clean face, goes on depositing its own metal", "75 to 425 °C": "the cycles deposit an excess of the co-reactant's metal; the co-reactant by itself, from the clean face, goes on depositing its own metal", "450 to 650 °C": "the cycles deposit an excess of the co-reactant's metal, off the film's composition; the co-reactant by itself, from the clean face, goes on depositing its own metal"}, "°C": [100, 150, 200, 250, 300, 350, 400], "Ru in a cycle": [0, 0, 0.0061, 0.015, 0.032, 0.059, 0.1], "Al in a cycle": [25, 710, 12000, 110000, 710000, 3400000, 6800000], "Ru from the precursor alone, with no sink for its carbon": [0, 0, 0.011, 0.01, 0.012, 0, 0], "Ru from the precursor alone, if its residues can form solids, and its carbon graphite, with no barrier": [0, 0, 0.011, 0.01, 0.012, 0, 0], "atoms from Al(CH3CH(CH2)CH3)3 alone, in one dose after a long exposure of the clean face": [26, 740, 12000, 110000, 710000, 3500000, 6800000], "C left in broken ligands by its first dose": [0, 0.011, 0.031, 0.075, 0.17, 0.35, 0.67], "at_50_°C_where_the_cycles_give_no_growth": {"left_on_each_nm2": {"H*": 22, "Al*": 6.1, "CH3CH(CH2)CH3*": 3.7, "Al(CH3CH(CH2)CH3)3*": 1.1}}}, "r²SCAN+rVV10": {"outcomes": {"50 °C": "no growth of RuAl", "75 °C": "no growth of RuAl; the co-reactant by itself, from the clean face, goes on depositing its own metal", "100 to 450 °C": "the cycles deposit an excess of the co-reactant's metal; the co-reactant by itself, from the clean face, goes on depositing its own metal", "475 to 650 °C": "the cycles deposit an excess of the co-reactant's metal, off the film's composition; the co-reactant by itself, from the clean face, goes on depositing its own metal"}, "°C": [100, 150, 200, 250, 300, 350, 400], "Ru in a cycle": [0, 0, 0, 0.006, 0.025, 0.048, 0.087], "Al in a cycle": [3.7, 92, 1800, 20000, 180000, 690000, 1400000], "Ru from the precursor alone, with no sink for its carbon": [0, 0, 0, 0, 0.022, 0.014, 0], "Ru from the precursor alone, if its residues can form solids, and its carbon graphite, with no barrier": [0, 0, 0, 0, 0.022, 0.014, 0], "atoms from Al(CH3CH(CH2)CH3)3 alone, in one dose after a long exposure of the clean face": [2.9, 95, 2000, 23000, 180000, 690000, 1400000], "C left in broken ligands by its first dose": [0, 0.0082, 0.024, 0.058, 0.11, 0.25, 0.49], "at_75_°C_where_the_cycles_give_no_growth": {"left_on_each_nm2": {"H*": 21, "CH3CH(CH2)CH3*": 3.7, "Al*": 3.6, "Al(CH3CH(CH2)CH3)3*": 1.2}}}, "optB88-vdW": {"outcomes": {"50 °C": "no growth of RuAl, with solid AlH3 (which is unstable to its elements at 300 °C, and so stands for an impure film) favoured", "75 to 100 °C": "the cycles deposit an excess of the co-reactant's metal, with solid AlH3 (which is unstable to its elements at 300 °C, and so stands for an impure film) favoured; the co-reactant by itself, from the clean face, goes on depositing its own metal", "125 to 300 °C": "the cycles deposit an excess of the co-reactant's metal; the co-reactant by itself, from the clean face, goes on depositing its own metal", "325 to 650 °C": "the cycles deposit an excess of the co-reactant's metal, off the film's composition; the co-reactant by itself, from the clean face, goes on depositing its own metal"}, "°C": [100, 150, 200, 250, 300, 350, 400], "Ru in a cycle": [0, 0.013, 0.033, 0.066, 0.12, 0.2, 0.32], "Al in a cycle": [11, 330, 5900, 59000, 400000, 2100000, 7200000], "Ru from the precursor alone, with no sink for its carbon": [0, 0.017, 0.01, 0.022, 0, 0, 0], "Ru from the precursor alone, if its residues can form solids, and its carbon graphite, with no barrier": [0, 0.017, 0.01, 0.022, 0, 0, 0], "atoms from Al(CH3CH(CH2)CH3)3 alone, in one dose after a long exposure of the clean face": [11, 340, 5900, 59000, 410000, 2100000, 7200000], "still_changing_in_the_last_cycle": "50 °C", "C left in broken ligands by its first dose": [0.026, 0.071, 0.16, 0.34, 0.61, 1.0, 1.8], "at_50_°C_where_the_cycles_give_no_growth": {"left_on_each_nm2": {"H*": 22, "Al*": 6.5, "CH3CH(CH2)CH3*": 3.7, "Al(CH3CH(CH2)CH3)3*": 1.3}}}, "RPBE": {"outcomes": {"50 to 650 °C": "no growth of RuAl"}, "°C": [100, 150, 200, 250, 300, 350, 400], "Ru in a cycle": [0, 0, 0, 0, 0, 0, 0], "Al in a cycle": [0, 0, 0, 0, 0, 0, 0], "Ru from the precursor alone, with no sink for its carbon": [0, 0, 0, 0, 0, 0, 0], "Ru from the precursor alone, if its residues can form solids, and its carbon graphite, with no barrier": [0, 0, 0, 0, 0, 0, 0], "C left in broken ligands by its first dose": [0, 0, 0, 0, 0, 0, 0], "at_400_°C_where_the_cycles_give_no_growth": {"left_on_each_nm2": {}, "most_limiting_step": "None was confirmed. Making Al(CH3CH(CH2)CH3)3* → Al(CH3CH(CH2)CH3)2* + CH3CH(CH2)CH3* ten times faster both ways raises the growth a few cycles later from 1.3e-05 to 3.1e-05, the most of 7 tried that pile up no residue, but that gain fades. Over the last 20 of 200 more cycles the mean growth is 4.3e-08 with that haste, and 6.6e-07 without. No other step was followed so long."}}, "rev-vdW-DF2, if every adsorbate crowds every other": {"50 to 75 °C": "no growth of RuAl", "100 °C": "no growth of RuAl; the co-reactant by itself, from the clean face, goes on depositing its own metal", "125 to 650 °C": "the cycles deposit an excess of the co-reactant's metal; the co-reactant by itself, from the clean face, goes on depositing its own metal"}}, "one_simulated_cycle": {"about": "Cycle 3 of rev-vdW-DF2's simulation at 400 °C, on each nm². Only the largest amounts are given.", "doses": [{"dose": "RuCp2", "gases_given_off_less_taken_up": {"RuCp2(g)": -0.1, "H2(g)": 0.098, "AlCp(g)": 0.045, "CpH(g)": 0.043}, "left_after_its_purge": {"Al*": 8.5, "cyclo[CCCHCHCH]*": 0.12}, "change_in_solids": {"Al(s)": -0.5, "RuAl6(s)": 0.063}}, {"dose": "Al(CH3CH(CH2)CH3)3", "gases_given_off_less_taken_up": {"CH3C(CH2)CH3(g)": 20000000, "H2(g)": 10000000, "Al(CH3CH(CH2)CH3)3(g)": -6800000, "CH3CH(CH3)CH3(g)": 17000, "CpH(g)": 0.11, "cyclo[CH2CH2CH2CHCH](g)": 0.01}, "left_after_its_purge": {"Al*": 8.6}, "change_in_solids": {"Al(s)": 6800000}}]}, "simulated_window_up_to_400_°C": {"rev-vdW-DF2": "none", "r²SCAN+rVV10": "none", "optB88-vdW": "none", "RPBE": "none", "agreement": "No functional has one.", "rev-vdW-DF2, if every adsorbate crowds every other": "none"}}